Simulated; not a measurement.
{"property": "hyperfine couplings of a paramagnetic defect, as ESR and ENDOR would see them", "host": "β-Si₃N₄", "formula": "Si3N4", "defect": "Sb on a site of N", "symbol": "Sb_N", "charge": -3, "spin_S": "1/2", "lies_on": "site 2 of N's 2 kinds (3 Si at a mean 1.74 Å in the crystal)", "method": "Every coupling is calculated by DFT, and not measured, in the plane-wave PAW program VASP 6.6.1 (a patched build), with the tensors as in Szász, Hornos, Marsman and Gali (Phys. Rev. B 88, 075202). Each is under its method's name: the screened hybrid HSE06; DD-PBE0, an unscreened hybrid with a share of 1/ε∞ = 0.248 of exact exchange (with ε∞ from r²SCAN in our DFT code); the meta-GGA r²SCAN; or the GGA PBEsol. With less exact exchange a trapped carrier tends to spread further. The cell has 168 sites, on r²SCAN's lattice from our DFT code, with the Γ point alone, a cutoff of 400 eV and the PAW files N, Sb_d_GW and Si_GW. The starting structure and the spin came from an earlier search over sites, shapes and spins, in r²SCAN and HSE06 in our DFT code. HSE06 relaxed it at that spin, aiming at forces under 0.05 eV/Å. Each method was then made self-consistent at that one structure and spin, from HSE06's orbitals. The contact term includes VASP's perturbative term for the core's polarisation at N, which VASP finds with a GGA's potential in every method. It leaves out the frozen core's polarisation at Sb and Si. The calculation is scalar-relativistic, with no spin–orbit coupling, and so has no g shift and no orbital term. It has no vibrations either. Nuclear spins, moments and abundances are from EasySpin's table, after Stone (IAEA INDC(NDS)-0658 and 0650).", "lab_check": "For nuclei other than transition-metal guests' own, the method passed its check against 73 measured couplings of 45 centres: HSE06's median error in a coupling's size was 7%, with 65 within 30%. DD-PBE0's was 7%, r²SCAN's 10% and PBEsol's 19%. HSE06's median error in 16 measured quadrupole couplings' sizes was 8%, and 58 of 71 centres had the point group of their source's model. Signs weren't checked, and many of the measured values were read from abstracts or from others' tables. Another 8 measured centres have no finished calculation.", "known_error": "In tests in HSE06 on a few centres, the largest coupling of the atom with the most spin changed by up to 7% in a cell twice as large (5 centres, in SiC, AlN, Si₃N₄ and HfO₂), by up to 3% with a higher cutoff and finer grids (9 centres), and by under 1% when relaxed further (10). In the first two of those tests, weaker couplings changed by up to 11% and 6%. All of those were at the Γ point. For five more centres in smaller cells of InGaZnO₄, In₂O₃ and ZnO, three of them at a mean-value point, the higher cutoff and finer grids changed none by over 4%. In narrower gaps the spin reaches further, and the errors are larger: for Se⁺ in Si, in PBEsol, 512 sites on a mesh changed the nearest Si's coupling by about 20%, and a weaker one by over a factor of two. Each PAW file was tested on a few small radicals or free ions, against all-electron X2C in PySCF in the same functional, with the coupling's operator by our own code. Each isotope below has VASP's error in a for the worst test with s-like spin, and for the worst with pure p or d spin, whose a comes from polarisation alone, where there was such a test. Those errors are percentages of the all-electron HSE06 value, and a positive one lies on the side away from zero. With p or d spin, much of r²SCAN's and PBEsol's difference from HSE06 in a is this error in the core's treatment, so b and the atoms' spins compare the functionals more fairly. The field gradients weren't tested in that way. Quadrupole couplings of B, Zn, Ga, Ge and In may be somewhat off. Searching 47 defects again, with three times the random moves, found a state that was over 0.1 eV lower at 5 of their 154 stable charges (3%), all in oxides.", "definitions": "Couplings are for H = S·A·I, with the state's whole spin S, and include the sign of the isotope's magnetic moment. The isotropic part a is the contact term. The axial part b is half of the dipolar principal value of largest size, so an axial tensor has a + 2b along its axis and a − b across it. At g = 2, 28.0 MHz splits a line by 1 mT. Vzz is the electric field gradient's principal value of largest size, and η is |Vxx − Vyy|/|Vzz|. In the methods other than HSE06, b and Vzz are from the principal values whose axes lie nearest to HSE06's. An atom's spin is the net spin, in electrons, of all the space that is nearer to it than to any other atom, so a vacancy's is shared among its neighbours. The parts by angular momentum are those within its PAW sphere, which misses much of a diffuse orbital and can take in some of a neighbour's. Places are in Å from the defect's middle. They and the axes are in the Cartesian frame of the primitive cell below. A small v is a vacancy.", "notes": ["In the search this charge was never the lowest, at any Fermi level in the gap, so it would be seen only out of equilibrium, as after light or irradiation."], "structure_in_HSE06": {"in_words": "One Sb lies between the sites, with 5 Si at 2.39 to 3.04 Å and 6 N at 2.75 to 3.04 Å. A 3-fold site of N is empty, 2.09 Å from the Sb. Of the host's other atoms, these have drawn together: Si–Si from 3.05 to 2.40 Å and Si–N from 3.11 to 2.00 Å. Of the host's other atoms, these have drawn apart: N–Si from 1.74 to 2.77 Å.", "atoms_as_element_x_y_z_spin": ["Sb 0.96 -0.22 -0.34 0.25", "Si -0.99 0.96 1.66 0.10", "Si -0.89 -1.27 0.75 0.05", "Si -0.96 1.20 -1.06 0.15", "N -0.03 -2.72 -1.44 0.02"]}, "spin_on_all_atoms_by_element": {"HSE06": {"N": 0.32, "Sb": 0.25, "Si": 0.43}, "DD-PBE0": {"N": 0.32, "Sb": 0.25, "Si": 0.43}, "r²SCAN": {"N": 0.33, "Sb": 0.25, "Si": 0.42}, "PBEsol": {"N": 0.34, "Sb": 0.22, "Si": 0.44}}, "isotopes": {"¹²¹Sb": {"I": "5/2", "γ/2π_MHz/T": 10.255, "Q_barn": -0.543, "natural_abundance_percent": 57.21, "tests_on_radicals": {"with s-like spin": {"all_electron_a_in_HSE06_MHz": 2781, "VASP's_error_percent": {"HSE06": 3, "r²SCAN": -2, "PBEsol": 7}}, "with pure p spin": {"all_electron_a_in_HSE06_MHz": -213, "VASP's_error_percent": {"HSE06": 0, "r²SCAN": 128, "PBEsol": -37}}, "VASP's_error_in_b_in_HSE06_percent": 0}}, "²⁹Si": {"I": "1/2", "γ/2π_MHz/T": -8.465, "natural_abundance_percent": 4.6832, "tests_on_radicals": {"with s-like spin": {"all_electron_a_in_HSE06_MHz": -416, "VASP's_error_percent": {"HSE06": 1, "r²SCAN": -5, "PBEsol": 2}}, "with pure p spin": {"all_electron_a_in_HSE06_MHz": -145, "VASP's_error_percent": {"HSE06": 3, "r²SCAN": -15, "PBEsol": 8}}, "VASP's_error_in_b_in_HSE06_percent": -1}}, "¹⁴N": {"I": "1", "γ/2π_MHz/T": 3.078, "Q_barn": 0.02044, "natural_abundance_percent": 99.632, "tests_on_radicals": {"with s-like spin": {"all_electron_a_in_HSE06_MHz": 127, "VASP's_error_percent": {"HSE06": 2, "r²SCAN": 13, "PBEsol": 5}}, "with pure p spin": {"all_electron_a_in_HSE06_MHz": 26.2, "VASP's_error_percent": {"HSE06": 6, "r²SCAN": 67, "PBEsol": 22}}, "VASP's_error_in_b_in_HSE06_percent": 3}}}, "about_the_shells": "No symmetry was imposed on the runs. The approximate point group has those of the crystal's operations that keep the nearby atoms within 0.07 Å (0.2 Å in a flexible network, if its bonds match), and the main spins and their couplings within 15%, in HSE06 or on a mesh if one was run. Spins and tensors are averaged over it, since the supercell and its k-point often have less symmetry than the defect. Where they split like nuclei by more than that, the group found is too low. A shell is the nuclei of one element that lie about as far from the defect's middle and whose principal values match within about 5% of the largest, by symmetry or by chance. Its values are their mean, and its place, neighbours and axis are those of one of them. Only the defect's own atoms, those with the most spin and the most strongly coupled are given, and none that lies nearly as close to the defect's image in the next cell. The values are for one frozen structure, whose spin can be gathered on fewer atoms than ESR finds. A real centre that hops or tunnels between like distortions shows their average, and one on another of the host's sites may differ.", "approximate_point_group": "C1", "shells": [{"nucleus": "¹²¹Sb", "count": 1, "role": "the defect's own and the one with the most spin in HSE06", "place_Å": "0.96 -0.22 -0.34", "neighbours": "3 Si at 2.39 to 2.69 Å", "spin_on_each_atom": {"HSE06": 0.252, "DD-PBE0": 0.251, "r²SCAN": 0.246, "PBEsol": 0.224}, "spin_in_its_sphere_in_HSE06": {"s": 0.001, "p": 0.198, "d": -0.001}, "isotropic_a_MHz": {"HSE06": -130, "DD-PBE0": -144, "r²SCAN": -217, "PBEsol": -54.5}, "axial_b_MHz": {"HSE06": 271, "DD-PBE0": 272, "r²SCAN": 264, "PBEsol": 244}, "principal_values_in_HSE06_MHz": [-422, 413, -379], "axis_of_b_in_HSE06": "-0.48 0.82 -0.32", "quadrupole_coupling_eQVzz/h_MHz": {"HSE06": 362, "DD-PBE0": 363, "r²SCAN": 340, "PBEsol": 317}, "η_in_HSE06": 0.59}, {"nucleus": "²⁹Si", "count": 1, "place_Å": "-0.89 -1.27 0.75", "from_the_nearest_atom_with_the_most_spin_Å": 2.39, "neighbours": "2 N at 1.78 to 1.79 Å, 1 Sb at 2.39 Å and 1 Si at 2.40 Å", "spin_on_each_atom": {"HSE06": 0.054, "DD-PBE0": 0.054, "r²SCAN": 0.052, "PBEsol": 0.057}, "spin_in_its_sphere_in_HSE06": {"s": 0.012, "p": 0.017, "d": 0.002}, "isotropic_a_MHz": {"HSE06": -109, "DD-PBE0": -110, "r²SCAN": -105, "PBEsol": -114}, "axial_b_MHz": {"HSE06": -7.37, "DD-PBE0": -7.38, "r²SCAN": -7.5, "PBEsol": -6.39}, "principal_values_in_HSE06_MHz": [-124, -103, -101], "axis_of_b_in_HSE06": "-0.31 0.79 0.52"}, {"nucleus": "²⁹Si", "count": 1, "place_Å": "-0.96 1.20 -1.07", "from_the_nearest_atom_with_the_most_spin_Å": 2.49, "neighbours": "3 N at 1.78 to 1.84 Å and 1 Sb at 2.49 Å", "spin_on_each_atom": {"HSE06": 0.149, "DD-PBE0": 0.15, "r²SCAN": 0.144, "PBEsol": 0.143}, "spin_in_its_sphere_in_HSE06": {"s": 0.01, "p": 0.029, "d": 0.02}, "isotropic_a_MHz": {"HSE06": -84.7, "DD-PBE0": -84.3, "r²SCAN": -91.2, "PBEsol": -125}, "axial_b_MHz": {"HSE06": -14.6, "DD-PBE0": -14.7, "r²SCAN": -14.7, "PBEsol": -11.8}, "principal_values_in_HSE06_MHz": [-114, -75.0, -65.3], "axis_of_b_in_HSE06": "-0.45 0.11 0.89"}, {"nucleus": "²⁹Si", "count": 1, "place_Å": "-0.99 0.96 1.66", "from_the_nearest_atom_with_the_most_spin_Å": 3.04, "neighbours": "3 N at 1.82 to 1.84 Å and 1 Si at 2.40 Å", "spin_on_each_atom": {"HSE06": 0.101, "DD-PBE0": 0.102, "r²SCAN": 0.098, "PBEsol": 0.094}, "spin_in_its_sphere_in_HSE06": {"s": 0.004, "p": 0.019, "d": 0.014}, "isotropic_a_MHz": {"HSE06": -34.8, "DD-PBE0": -34.6, "r²SCAN": -40.5, "PBEsol": -56.3}, "axial_b_MHz": {"HSE06": -10.2, "DD-PBE0": -10.2, "r²SCAN": -10.6, "PBEsol": -8.24}, "principal_values_in_HSE06_MHz": [-55.2, -25.9, -23.3], "axis_of_b_in_HSE06": "0.06 -0.37 0.93"}, {"nucleus": "¹⁴N", "count": 1, "place_Å": "2.55 -2.33 0.40", "from_the_nearest_atom_with_the_most_spin_Å": 2.75, "neighbours": "3 Si at 1.75 to 1.82 Å", "spin_on_each_atom": {"HSE06": 0.089, "DD-PBE0": 0.089, "r²SCAN": 0.093, "PBEsol": 0.086}, "spin_in_its_sphere_in_HSE06": {"s": 0.009, "p": 0.052}, "isotropic_a_MHz": {"HSE06": 24.9, "DD-PBE0": 24.9, "r²SCAN": 27.3, "PBEsol": 23.0}, "core's_part_of_a_in_HSE06_MHz": -3.84, "axial_b_MHz": {"HSE06": 4.14, "DD-PBE0": 4.14, "r²SCAN": 4.33, "PBEsol": 3.81}, "principal_values_in_HSE06_MHz": [33.1, 20.7, 20.7], "axis_of_b_in_HSE06": "-0.62 0.72 -0.32", "quadrupole_coupling_eQVzz/h_MHz": {"HSE06": -2.43, "DD-PBE0": -2.45, "r²SCAN": -2.4, "PBEsol": -2.2}, "η_in_HSE06": 0.07}, {"nucleus": "¹⁴N", "count": 1, "place_Å": "-2.40 2.24 -1.19", "from_the_nearest_atom_with_the_most_spin_Å": 4.25, "neighbours": "3 Si at 1.71 to 1.78 Å", "spin_on_each_atom": {"HSE06": 0.042, "DD-PBE0": 0.042, "r²SCAN": 0.043, "PBEsol": 0.039}, "spin_in_its_sphere_in_HSE06": {"s": 0.005, "p": 0.022}, "isotropic_a_MHz": {"HSE06": 14.5, "DD-PBE0": 14.5, "r²SCAN": 15.5, "PBEsol": 12.2}, "core's_part_of_a_in_HSE06_MHz": -1.53, "axial_b_MHz": {"HSE06": 1.85, "DD-PBE0": 1.86, "r²SCAN": 1.92, "PBEsol": 1.64}, "principal_values_in_HSE06_MHz": [18.2, 12.7, 12.5], "axis_of_b_in_HSE06": "0.55 -0.52 0.65", "quadrupole_coupling_eQVzz/h_MHz": {"HSE06": -2.22, "DD-PBE0": -2.22, "r²SCAN": -2.18, "PBEsol": -2.04}, "η_in_HSE06": 0.14}, {"nucleus": "²⁹Si", "count": 1, "place_Å": "1.65 -2.69 -1.14", "from_the_nearest_atom_with_the_most_spin_Å": 2.69, "neighbours": "4 N at 1.71 to 1.82 Å", "spin_on_each_atom": {"HSE06": 0.051, "DD-PBE0": 0.051, "r²SCAN": 0.056, "PBEsol": 0.048}, "spin_in_its_sphere_in_HSE06": {"s": 0.001, "p": 0.009, "d": 0.008}, "isotropic_a_MHz": {"HSE06": -7.76, "DD-PBE0": -7.48, "r²SCAN": -13.1, "PBEsol": -17.5}, "axial_b_MHz": {"HSE06": -4.43, "DD-PBE0": -4.44, "r²SCAN": -5.07, "PBEsol": -4.14}, "principal_values_in_HSE06_MHz": [-16.6, -3.43, -3.24], "axis_of_b_in_HSE06": "-0.04 0.99 0.15"}, {"nucleus": "¹⁴N", "count": 1, "place_Å": "-2.36 2.15 1.80", "from_the_nearest_atom_with_the_most_spin_Å": 4.61, "neighbours": "3 Si at 1.71 to 1.82 Å", "spin_on_each_atom": {"HSE06": 0.029, "DD-PBE0": 0.029, "r²SCAN": 0.029, "PBEsol": 0.027}, "spin_in_its_sphere_in_HSE06": {"s": 0.004, "p": 0.014}, "isotropic_a_MHz": {"HSE06": 11.3, "DD-PBE0": 11.3, "r²SCAN": 12.4, "PBEsol": 10.4}, "core's_part_of_a_in_HSE06_MHz": -0.86, "axial_b_MHz": {"HSE06": 1.17, "DD-PBE0": 1.18, "r²SCAN": 1.24, "PBEsol": 1.03}, "principal_values_in_HSE06_MHz": [13.6, 10.1, 10.0], "axis_of_b_in_HSE06": "-0.51 0.50 0.70", "quadrupole_coupling_eQVzz/h_MHz": {"HSE06": -2.32, "DD-PBE0": -2.33, "r²SCAN": -2.29, "PBEsol": -2.14}, "η_in_HSE06": 0.29}], "agreement_between_methods": {"about": "Each is against HSE06. The overlap is 1 − Σ|s − s′|/Σ(|s| + |s′|) over all atoms, and is 1 where their spins are the same. The counts and the mean are over the shells above that have a principal value of 5 MHz or more in HSE06, and the mean is of the changes' sizes, in the principal value whose axis lies nearest to that of HSE06's largest. DD-PBE0 has nearly HSE06's share of exact exchange in this host, so their agreement is little test.", "DD-PBE0": {"overlap_of_the_atoms'_spins": 1.0, "shells_with_the_same_sign_of_a": "8 of 8", "same_strongest_shell": true, "mean_change_in_the_largest_principal_value_percent": 1}, "r²SCAN": {"overlap_of_the_atoms'_spins": 0.98, "shells_with_the_same_sign_of_a": "8 of 8", "same_strongest_shell": true, "mean_change_in_the_largest_principal_value_percent": 13}, "PBEsol": {"overlap_of_the_atoms'_spins": 0.95, "shells_with_the_same_sign_of_a": "8 of 8", "same_strongest_shell": true, "mean_change_in_the_largest_principal_value_percent": 22}}, "host_crystal": {"space_group": "P6_3/m", "primitive_cell_Å": ["0.0000 0.0000 -2.9061", "3.8027 -6.5865 0.0000", "-7.6055 0.0000 0.0000"], "supercell_matrix": [[0, 2, 1], [0, 1, -1], [-4, -1, 0]], "nearest_image_Å": 13.2}, "run_times": ["a rough start in PBEsol or PBEsol+U, an HSE06 relaxation, and the couplings in HSE06 and then in the three other methods, in VASP (168 atoms): 5,657 s on 16 vCPUs (AMD EPYC)."]}